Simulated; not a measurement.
{"step": "N(CH3)2* → CH3NCH2* + H*", "face": "Mo(321)", "about": "Part of a network of reactions for the thermal atomic layer deposition of Mo on itself. The slab was cut from the crystal at rev-vdW-DF2's lattice (a = 3.149 Å), and is 8.2 Å thick, with its lowest 45% of atoms held. It has narrow (110) terraces, between close-packed steps. In rev-vdW-DF2's tests of this slab with Cl, CO and an adatom, a finer k-mesh than the energies' moved an energy of adsorption by up to 0.02 eV (0.9%), a wider cell (where the site was the same) by 0.010 eV (0.5%), and more held layers by 0.007 eV (0.4%), where the percentages are of those energies' mean size.", "method": "Plane-wave PAW DFT in our DFT code. rev-vdW-DF2 made the structures and vibrations, from starts that learned potentials proposed, and r²SCAN+rVV10, optB88-vdW and RPBE are single points on those structures. optB88-vdW is close kin to rev-vdW-DF2, so their agreement shows little, and RPBE has no dispersion, so it binds large fragments too weakly. A star marks what is adsorbed. Each fragment is alone in its cell on a clean face, where a film that grows is crowded and rough. Energies are electronic, with no zero-point energy unless they say so. The slab is Mo66, with its lowest 30 atoms held, in a cell of 1.11 nm² by 25 Å, with a dipole correction. Its k-mesh is 2×2 shifted for structures and 3×3 for energies, which are extrapolated from a Gaussian smearing of 0.2 eV. Each energy had a search for lower electronic states. rev-vdW-DF2's also tested for a magnet, and the other methods have spin only where it found one. Wavenumbers are with the slab held still, so by the reduced mass the stretch of a bond to one of its atoms is too low, by up to about half where that atom is much the lighter. Reactants and products are each at their lowest found, and apart, from runs that aren't among those timed here. Atoms count as bonded within 1.22 times the sum of their covalent radii plus 0.1 Å, and hollows of different stacking aren't told apart.", "search": "The learned potential PET-MAD began 18 scans and 40 guesses with the bonds half made, and refined the lowest, which it also tried at 24 other places. Another learned potential climbed from 32 copies of the lowest tops. DFT tried 4 of the lowest paths, and a lower one may exist. Moves between sites and conformers are taken to be faster than the step. One calculator jumped between all these structures, which is the likely cause of any warning on its trajectory's energy.", "known_errors": ["Against 15 barriers of small molecules on Ru, Rh, Ir and NiAl, derived from measurements (three are those of functionals that match molecular beams, one of them RPBE), the mean absolute error was 0.41 eV (46% of the mean size) in rev-vdW-DF2, 0.50 (55%) in r²SCAN+rVV10, 0.35 (39%) in optB88-vdW and 0.16 (18%) in RPBE. On average rev-vdW-DF2 put the 7 from the gas 0.56 eV (77%) too low, the 5 splittings on the surface 0.29 eV (31%) too low and the 3 recombinations 0.28 eV (22%) too high. In rev-vdW-DF2, 29 differences between them of over 0.2 eV (0.87 on average) were 58% off, and 86% had the right sign. So rev-vdW-DF2 missed our pass mark (0.2 eV and 25%, with differences under 50% off and 85% right in sign). RPBE met it. Trends between faces are barely tested. No measured case had a halogen, a precursor or a large ligand, or was on Mo or a silicide.", "A random 162 steps were searched again on PET-MAD alone, about three times as hard and from another seed. In rev-vdW-DF2 its top was over 0.1 eV lower (about 14% of a typical barrier) in 24, and that much higher in 11. Only 10 of the lower ones were converged saddles that lead to the products, and those were at most 0.5 eV lower.", "As a test of the program alone, VASP made r²SCAN+rVV10 single points on the same structures for 1099 steps of smaller fragments without spin. Its barriers differed from our DFT code's by a mean 0.004 eV (0.6% of their mean size), and by at most 0.03."], "outcome": "The top is a saddle that was converged on DFT's forces, with a negative curvature along its mode. DFT relaxations from its two sides gave the structures before and after it. Those could stop at 0.05 eV/Å, so either may be a shelf and no true minimum.", "top_above_the_reactants_eV": {"rev-vdW-DF2": 0.49, "r²SCAN+rVV10": 0.48, "optB88-vdW": 0.56, "RPBE": 0.57, "range": "0.09 eV, 17% of their mean size (0.08 eV without RPBE)"}, "reaction_energy_eV": {"rev-vdW-DF2": -0.34, "r²SCAN+rVV10": -0.45, "optB88-vdW": -0.24, "RPBE": -0.16, "range": "0.29 eV, 97% of their mean size (0.21 eV without RPBE)", "signs": "agree"}, "rates": {"about": "By transition-state theory, at kT/h over the highest in free energy of the top and the two sides, with no tunnelling, diffusion or count of equivalent paths. Where two fragments meet, a constant is per site, and is to be multiplied by both coverages. The adsorbate's atoms vibrate harmonically on a rigid slab, with imaginary modes and those under 50 cm⁻¹ raised to that, which understates the entropy of what is loosely bound.", "°C": [200, 300, 400], "forward": {"rev-vdW-DF2_zero_point_change_to_the_top_eV": -0.14, "rev-vdW-DF2_prefactor_over_the_top_at_300_°C_per_s": "3.4e+12", "log10_rate_constant_per_s": {"rev-vdW-DF2": [8.8, 9.5, 10.0], "r²SCAN+rVV10": [9.0, 9.6, 10.1], "optB88-vdW": [8.0, 8.9, 9.4], "RPBE": [7.9, 8.8, 9.4], "range": [1.1, 0.8, 0.7], "range_without_RPBE": [1.0, 0.7, 0.7]}}, "backward": {"rev-vdW-DF2_zero_point_change_to_the_top_eV": 0.04, "rev-vdW-DF2_prefactor_over_the_top_at_300_°C_per_s": "1.2e+13", "log10_rate_constant_per_s": {"rev-vdW-DF2": [3.9, 5.5, 6.7], "r²SCAN+rVV10": [2.8, 4.7, 5.9], "optB88-vdW": [4.2, 5.8, 6.9], "RPBE": [4.9, 6.4, 7.4], "range": [2.1, 1.7, 1.5], "range_without_RPBE": [1.4, 1.1, 1.0]}}}, "in_rev-vdW-DF2": {"apart": {"N(CH3)2*": "N to 2 Mo", "CH3NCH2*": "C to 3 Mo; H to 1 Mo; N to 2 Mo", "H*": "H to 2 Mo"}, "along_the_path": {"before": {"eV_against_the_top_on_the_structures_mesh": -0.49, "parting_C1–H2_Å": 1.1, "bonded": "N to 2 Mo"}, "top": {"eV_against_the_top_on_the_structures_mesh": 0.0, "parting_C1–H2_Å": 1.56, "bonded": "C to 1 Mo; H to 1 Mo; N to 2 Mo"}, "after": {"eV_against_the_top_on_the_structures_mesh": -0.54, "parting_C1–H2_Å": 2.86, "bonded": "C to 2 Mo; H to 2 Mo; N to 2 Mo"}}, "at_the_top": {"bonds_to_the_slab_Å": {"C1–Mo(s)": [2.3], "H2–Mo(s)": [1.82], "N5–Mo(s)": [2.16, 2.21]}, "own_bonds_Å": {"C1–H3": 1.09, "C1–H4": 1.1, "C1–N5": 1.4, "N5–C6": 1.48, "C6–H7": 1.1, "C6–H8": 1.1, "C6–H9": 1.1}, "bader_charge_e": -0.61, "bader_charges_e": {"C1": 0.25, "H2": -0.18, "H3": 0.07, "H4": 0.04, "N5": -1.13, "C6": 0.29, "H7": 0.01, "H8": 0.02, "H9": 0.01}, "work_function_eV": {"clean": 4.45, "with_it": 3.88}, "d_band_centre_of_the_bonded_atoms_when_clean_eV": -0.15, "largest_move_of_a_slab_atom_Å": 0.12, "wavenumbers_cm-1": "912i 75 120 169 202 225 343 415 485 514 862 925 1043 1078 1089 1183 1210 1384 1416 1426 1432 1664 2902 2968 2972 2998 3055", "structure_Å": "C1 0.00 0.00 2.17; H2 -1.14 0.80 1.48; H3 0.87 0.62 1.95; H4 -0.45 0.19 3.15; N5 0.09 -1.35 1.81; C6 -0.63 -2.26 2.72; H7 -1.66 -1.91 2.91; H8 -0.70 -3.27 2.27; H9 -0.09 -2.33 3.68; Mo(s) -0.93 -0.38 0.10; Mo(s) 1.04 -2.29 0.10"}}, "run_times": ["a search for a fragment's poses with the learned potential PET-MAD (75 atoms): 341 s on 16 vCPUs (AMD EPYC).", "a search for a step's saddles with the learned potential PET-MAD (75 atoms): 908 s on 16 vCPUs (Intel Xeon).", "rev-vdW-DF2 search for a saddle and its ends in our DFT code, with the learned potential PET-MAD choosing the steps, 2 runs (75 atoms): 432 to 739 s each on 16 vCPUs (AMD EPYC).", "rev-vdW-DF2 relaxation of a slab in our DFT code (66 atoms): 29 s on 16 vCPUs (AMD EPYC).", "rev-vdW-DF2 single point on a slab in our DFT code, with a search for lower electronic states, 3 runs (66 to 75 atoms): 16 to 309 s each on 16 vCPUs (AMD EPYC).", "r²SCAN+rVV10 single point on a slab in our DFT code, with a search for lower electronic states, 2 runs (66 to 75 atoms): 117 to 154 s each on 16 vCPUs (AMD EPYC).", "optB88-vdW single point on a slab in our DFT code, with a search for lower electronic states, 2 runs (66 to 75 atoms): 36 to 77 s each on 16 vCPUs (AMD EPYC).", "RPBE single point on a slab in our DFT code, with a search for lower electronic states, 2 runs (66 to 75 atoms): 34 to 36 s each on 16 vCPUs (AMD EPYC).", "searches for saddles and their ends with a learned potential, and not DFT (75 atoms): 9 s on one shared H100.", "rev-vdW-DF2 force constants of an adsorbate by finite differences in our DFT code, 2 runs (75 atoms): 489 to 603 s each on 16 vCPUs (AMD EPYC)."]}